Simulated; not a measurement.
{"formula": "Sr6Bi2NSe", "space_group": "P2_1/c", "property": "electric field gradients and quadrupole couplings", "method": {"name": "r²SCAN+rVV10", "program": "dft", "known_error": "In our tests on 74 crystals, 83 quadrupole couplings of various elements lay typically 10% from the measured ones, and within 25% four times in five, though small ones can be far off."}, "notes": ["The gradients are for atoms at rest. Vzz is the tensor's principal value of largest size. A coupling is the size of eQVzz/h, for the isotope's tabulated quadrupole moment Q (Stone, IAEA, INDC(NDS)-0833, 2021, and for Bi arXiv:2503.19488). A site's number counts its element's sites in the structure's order. The gradients are calculated with harder PAW data than usual, which can change the gradients at elements other than Bi by about a tenth.", "Spin–orbit coupling is left out, which can move the gradients at and beside Bi. In our tests it moved some heavy elements' by next to nothing, and Bi's in Bi₂Se₃ by over half."], "caution": "Some of these results are doubtful; see the notes after them.", "values": {"sites": {"Sr1": {"Vzz_1e21_V_per_m2": -10.8, "asymmetry": 0.14, "isotope": "87Sr", "quadrupole_coupling_size_MHz": 79.7, "highest_NQR_line_MHz": 13.3}, "Sr2": {"Vzz_1e21_V_per_m2": -10.3, "asymmetry": 0.06, "isotope": "87Sr", "quadrupole_coupling_size_MHz": 76.0, "highest_NQR_line_MHz": 12.7}, "Sr3": {"Vzz_1e21_V_per_m2": -12.1, "asymmetry": 0.29, "isotope": "87Sr", "quadrupole_coupling_size_MHz": 89.1, "highest_NQR_line_MHz": 14.7}, "Bi": {"Vzz_1e21_V_per_m2": 10.5, "asymmetry": 0.91, "Vzz_axis": "at 84° to its shortest bond (to Sr)", "isotope": "209Bi", "quadrupole_coupling_size_MHz": 107, "highest_NQR_line_MHz": 16.5}, "N": {"Vzz_1e21_V_per_m2": -0.6, "asymmetry": 0.7, "isotope": "14N", "quadrupole_coupling_size_MHz": 0.299, "highest_NQR_line_MHz": 0.276}, "Se": {"Vzz_1e21_V_per_m2": -2.34, "asymmetry": 0.98}}}, "structure": {"cell": {"a": 7.621, "b": 7.923, "c": 13.335, "beta": 124.75}, "sites": [["Sr", "4e", 0.1469, 0.2241, 0.462], ["Sr", "4e", 0.2408, 0.6864, 0.4627], ["Sr", "4e", 0.302, 0.0178, 0.231], ["Bi", "4e", 0.2327, 0.051, 0.7492], ["N", "2a", 0, 0, 0], ["Se", "2d", 0.5, 0, 0.5]], "relaxed_in": "r²SCAN+rVV10", "starting_structure": "a calculated one from the Alexandria database"}, "ground_state": {"method": "r²SCAN+rVV10", "program": "dft", "energy_above_hull_meV_per_atom": 110, "magnetic_order": "none"}, "notes_on_the_results": {"notes": ["By Löwdin's projections, Bi's p orbital along the axis of Vzz holds 1.28 electrons, and the two across it 1.31 each on average. These counts move charge from anions to cations, so they compare only between sites with like neighbours, and to about 0.03 electron. In our tests an imbalance of under 0.2 electron followed the gradient poorly.", "At Sr1, Sr2, Sr3, N and Se, a coarser mesh of k-points may change the gradient by up to a quarter, or by 0.04 × 10²¹ V/m² where it is small.", "Where the asymmetry is near 1, Vzz's sign and axis say little."]}, "run_times": {"this_property": ["r²SCAN+rVV10 single point with electric field gradients, 2 runs (20 atoms, 800 eV cutoff): 2.0 min (150 k-points) and 4.9 min (294 k-points) on 16 vCPUs (Intel Xeon).", "r²SCAN+rVV10 single point (20 atoms, 150 k-points): 1.7 min on 16 vCPUs (Intel Xeon).", "Together these used 2.3 vCPU-hours."]}}